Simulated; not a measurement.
{"material": "amorphous SiO₂/largely crystalline HfO₂ with an oxide layer of 50% Na and 50% Ti", "family": "dipole layers between amorphous silica and largely crystalline hafnia", "design": {"dopant": "Ti", "codopant": "Na", "share": 50}, "added_cations_1e14_per_cm2": {"Na": 3.63, "Ti": 3.63}, "method": "Learned potentials made this structure. NEP89 quenched the two films, and PET-MAD relaxed them, and then, with every mass set to 25 u, melted the middle of the stack at 5000 K, held it at 3200 K for 4.5 ps, cooled it to 1400 K in 9 ps and then to 100 K, and relaxed it. r²SCAN at 500 eV (PAW, Γ point, dipole correction) then relaxed it for up to 12 steps, towards 0.12 eV/Å. Atoms tagged 0 stayed where the potentials put them, and those tagged 2 moved as one body. The undoped stacks' and crystalline oxides' values were calculated beforehand in the DFT code, with the same PAW files. A threshold shift is the vacuum step of a blank, which is the same stack with a layer of HfO₂, less this stack's.", "check_against_measurements": "This method missed its check: for six elements, differences between mean shifts were 0.32 V off, where 0.25 was allowed and predicting no change gives 0.44. That supports a large change's direction, and not its size. The other quantities are unchecked. No measured shift was compared for Na. Measured with Ti alone, in other stacks: about +0.25 V for 1 nm of its oxide (Maeng et al., Applied Physics Letters 96, 082905, 2010).", "limits": "There is no silicon channel, gate metal or fixed charge, and the layer was put at the interface by hand. The potentials have no explicit long-range electrostatics. PET-MAD's energies favour large dipoles more than r²SCAN's do, so it probably exaggerates differences between layers. The slab's free faces can set its gap. The melt's height is fixed by an assumed volume for each oxide, which the added thickness mostly repeats.", "note": "This is one small glass. Its step scatters from glass to glass by 0.6 to 1.2 V, depending on the layer, so only the mean of many is a prediction. A state's shares are as the DFT code divides it among the atoms, and another division would give other shares.", "zero_of_the_shifts": "The blank only adds HfO₂ to HfO₂, which should shift nothing, yet its vacuum step lies 0.26 ± 0.05 V from that of the stack with no layer, for an unknown cause. So the zero of these shifts is unsure by about that much, and those from the blank were mostly more negative than the measured ones.", "threshold_shift_of_all_cells_V": {"mean": -0.97, "standard_error": 0.075, "cells": 127, "mean_from_the_stack_with_no_layer": -0.704}, "r2SCAN": {"vacuum_step_hafnia_less_silica_eV": -1.373, "slab_gap_eV": 3.511, "highest_filled_state_shares": {"O": 0.94, "Si": 0.04, "Hf": 0.0, "Na": 0.01, "Ti": 0.01}, "lowest_empty_state_shares": {"O": 0.22, "Si": 0.02, "Hf": 0.01, "Na": 0.0, "Ti": 0.74}, "threshold_shift_V": 0.228, "largest_force_left_eV_per_angstrom": 0.096, "dopants": {"Na": {"effective_coordination_number": 3.97, "oxygen_bond_angstrom": 2.441, "share_of_its_oxygens_on_Si": 0.8, "share_of_its_oxygens_on_Hf": 0.27}, "Ti": {"effective_coordination_number": 4.17, "oxygen_bond_angstrom": 1.839, "share_of_its_oxygens_on_Si": 0.71, "share_of_its_oxygens_on_Hf": 0.29}}, "Si_O_Si_bridges": 40, "oxygens_on_one_Si": 16, "O_O_bonds": 0}, "structure_from_the_learned_potentials": {"cell_angstrom": [10.5, 10.5, 29.0], "elements": "O O O O O O O O O Si O O Si Si O Si Si Si O O O O O O O Si O O O O O Si O O O O O O O O O O Si Si Si O Si O O O Si O O O Si Si O O Si Si Si O Si O Si Si O O Si O Si Si O Hf O O Hf Hf Hf O O Hf Hf O O O O Hf O O O O Hf Hf Hf Hf Hf O O O O Hf Hf O O O Hf O Hf O O O Hf Hf O O Hf O O Hf O Hf O O O Hf Hf O O O O O O Hf O O O O O O O O O O Na O O Ti Na O O Ti O Na Ti O O O Na O Ti O", "tags": "011011101101010001010010001001110010000111001101111111010001000001001111211122121221111211221111112221122222122211212222221212211111221222121111111111111111111111", "positions_angstrom": [[2.528, 2.356, 8.011], [1.311, 9.657, 9.832], [0.616, 1.336, 12.808], [9.384, 2.866, 5.738], [2.089, 0.642, 14.84], [9.69, 0.274, 10.838], [8.303, 7.05, 15.066], [5.701, 1.542, 8.396], [4.449, 2.061, 10.736], [2.405, 8.45, 9.885], [9.777, 0.232, 6.008], [2.339, 7.563, 11.208], [1.121, 2.605, 8.785], [9.865, 6.984, 15.604], [4.651, 5.591, 5.468], [5.046, 5.304, 8.623], [5.757, 1.38, 6.784], [10.185, 9.547, 9.902], [10.267, 6.33, 7.824], [9.375, 2.816, 11.618], [6.161, 8.542, 8.126], [0.676, 4.146, 8.628], [5.002, 4.989, 14.29], [8.3, 8.687, 6.456], [2.06, 7.514, 8.609], [2.782, 2.344, 6.392], [3.171, 0.826, 12.46], [6.246, 7.569, 5.683], [6.214, 5.723, 7.591], [7.992, 6.818, 11.81], [9.795, 8.097, 10.482], [9.469, 6.653, 11.162], [2.756, 3.814, 5.705], [6.211, 10.37, 6.309], [7.028, 2.21, 10.677], [10.495, 1.789, 7.944], [9.468, 9.701, 8.462], [2.093, 6.323, 6.299], [4.251, 1.66, 6.17], [3.911, 9.038, 9.584], [1.059, 2.112, 10.308], [6.263, 8.536, 10.689], [6.706, 8.83, 6.629], [8.045, 3.649, 6.325], [1.858, 0.371, 13.265], [2.765, 3.577, 12.265], [3.29, 5.213, 6.287], [0.153, 6.32, 12.212], [9.816, 7.981, 16.918], [4.84, 6.614, 9.554], [3.751, 2.356, 12.214], [5.524, 4.039, 9.481], [5.253, 7.525, 14.988], [6.935, 8.818, 13.17], [1.117, 7.121, 7.338], [7.791, 2.739, 12.055], [1.428, 1.684, 5.744], [7.371, 4.934, 5.496], [9.78, 4.975, 8.59], [10.433, 1.615, 11.37], [6.162, 5.963, 5.986], [6.855, 2.518, 6.348], [9.676, 9.382, 6.892], [8.59, 4.231, 7.765], [10.389, 1.69, 6.312], [5.29, 8.205, 9.441], [3.717, 4.89, 7.817], [0.492, 8.458, 6.646], [4.613, 6.496, 13.902], [9.308, 5.458, 10.055], [5.682, 2.439, 9.785], [6.667, 7.695, 12.016], [3.554, 9.043, 23.532], [3.679, 4.238, 18.102], [0.124, 0.229, 19.854], [5.322, 5.48, 17.82], [1.804, 2.642, 23.101], [1.805, 7.891, 23.099], [10.379, 4.233, 17.474], [7.056, 6.602, 23.468], [3.424, 2.762, 19.508], [3.554, 5.227, 22.001], [5.305, 7.89, 23.1], [1.526, 9.342, 12.959], [8.867, 0.028, 17.945], [5.276, 2.966, 17.846], [7.027, 5.527, 19.892], [0.058, 10.477, 22.0], [10.458, 7.97, 19.54], [10.323, 5.451, 15.872], [0.052, 3.792, 23.525], [5.303, 9.357, 21.712], [1.776, 1.58, 19.505], [5.33, 1.672, 19.39], [5.394, 6.803, 19.344], [0.125, 9.342, 18.142], [7.02, 4.014, 17.739], [3.594, 7.931, 19.742], [0.055, 6.603, 23.468], [3.556, 1.352, 23.474], [1.805, 4.106, 21.71], [6.891, 9.611, 18.04], [3.606, 9.348, 18.361], [8.807, 9.361, 21.708], [1.807, 1.38, 21.52], [8.808, 6.632, 21.513], [8.804, 2.64, 23.094], [0.056, 9.044, 23.525], [8.856, 1.614, 19.271], [7.052, 3.791, 23.521], [5.301, 1.378, 21.514], [7.056, 1.351, 23.464], [8.822, 6.608, 19.436], [1.785, 6.715, 19.365], [5.304, 6.629, 21.516], [7.562, 1.84, 13.37], [5.303, 2.641, 23.095], [8.804, 4.109, 21.706], [8.81, 1.381, 21.512], [0.054, 5.226, 21.999], [1.807, 6.628, 21.516], [7.055, 10.475, 21.999], [2.883, 2.985, 16.694], [3.555, 3.794, 23.527], [1.738, 0.44, 17.728], [7.054, 5.226, 21.999], [3.555, 10.476, 22.005], [0.065, 5.474, 19.848], [7.024, 0.258, 19.802], [3.012, 6.677, 13.665], [3.591, 5.473, 19.817], [3.48, 0.197, 19.877], [1.808, 9.355, 21.708], [8.806, 7.893, 23.096], [5.186, 0.272, 17.938], [3.554, 6.601, 23.471], [0.055, 1.352, 23.471], [5.302, 4.108, 21.705], [1.92, 8.304, 17.898], [7.055, 9.042, 23.524], [7.119, 2.744, 19.48], [0.244, 2.749, 19.079], [8.672, 5.363, 17.872], [5.241, 8.281, 17.876], [0.852, 4.178, 13.398], [0.291, 2.705, 16.073], [1.796, 5.214, 17.932], [6.182, 3.591, 14.062], [3.381, 5.518, 11.336], [0.417, 7.571, 14.528], [4.939, 2.407, 13.356], [1.476, 7.526, 13.009], [7.176, 4.16, 12.578], [5.946, 0.363, 12.664], [1.76, 1.728, 16.241], [7.145, 9.594, 16.027], [8.729, 2.834, 17.611], [7.344, 7.979, 19.143], [8.49, 1.715, 15.495], [6.926, 3.581, 15.747], [6.946, 8.231, 14.925], [5.374, 6.807, 12.458]]}, "structure_after_r2SCAN": {"cell_angstrom": [10.5, 10.5, 29.0], "elements": "O O O O O O O O O Si O O Si Si O Si Si Si O O O O O O O Si O O O O O Si O O O O O O O O O O Si Si Si O Si O O O Si O O O Si Si O O Si Si Si O Si O Si Si O O Si O Si Si O Hf O O Hf Hf Hf O O Hf Hf O O O O Hf O O O O Hf Hf Hf Hf Hf O O O O Hf Hf O O O Hf O Hf O O O Hf Hf O O Hf O O Hf O Hf O O O Hf Hf O O O O O O Hf O O O O O O O O O O Na O O Ti Na O O Ti O Na Ti O O O Na O Ti O", "tags": "011011101101010001010010001001110010000111001101111111010001000001001111211122121221111211221111112221122222122211212222221212211111221222121111111111111111111111", "positions_angstrom": [[2.528, 2.356, 8.011], [1.286, 9.631, 9.86], [0.575, 1.302, 12.805], [9.384, 2.866, 5.738], [2.105, 0.422, 14.75], [9.656, 0.28, 10.827], [8.329, 6.788, 14.964], [5.701, 1.542, 8.396], [4.473, 1.99, 10.727], [2.394, 8.435, 9.896], [9.777, 0.232, 6.008], [2.344, 7.53, 11.212], [1.121, 2.605, 8.785], [9.863, 6.712, 15.569], [4.651, 5.591, 5.468], [5.046, 5.304, 8.623], [5.757, 1.38, 6.784], [10.159, 9.538, 9.913], [10.267, 6.33, 7.824], [9.363, 2.826, 11.624], [6.161, 8.542, 8.126], [0.676, 4.146, 8.628], [4.926, 4.818, 14.242], [8.3, 8.687, 6.456], [2.06, 7.514, 8.609], [2.782, 2.344, 6.392], [3.083, 0.717, 12.344], [6.246, 7.569, 5.683], [6.214, 5.723, 7.591], [7.933, 6.735, 11.763], [9.729, 8.096, 10.493], [9.426, 6.638, 11.147], [2.756, 3.814, 5.705], [6.211, 10.37, 6.309], [7.051, 2.218, 10.625], [10.495, 1.789, 7.944], [9.468, 9.701, 8.462], [2.093, 6.323, 6.299], [4.251, 1.66, 6.17], [3.894, 9.038, 9.577], [1.042, 2.104, 10.307], [6.214, 8.514, 10.716], [6.706, 8.83, 6.629], [8.045, 3.649, 6.325], [1.787, 0.265, 13.176], [2.772, 3.488, 12.246], [3.29, 5.213, 6.287], [0.109, 6.298, 12.2], [9.752, 7.616, 16.95], [4.832, 6.617, 9.542], [3.727, 2.24, 12.184], [5.49, 4.038, 9.499], [5.238, 7.323, 14.975], [6.901, 8.684, 13.186], [1.117, 7.121, 7.338], [7.774, 2.714, 12.028], [1.428, 1.684, 5.744], [7.371, 4.934, 5.496], [9.78, 4.975, 8.59], [10.406, 1.616, 11.362], [6.162, 5.963, 5.986], [6.855, 2.518, 6.348], [9.676, 9.382, 6.892], [8.59, 4.231, 7.765], [10.389, 1.69, 6.312], [5.272, 8.207, 9.434], [3.717, 4.89, 7.817], [0.492, 8.458, 6.646], [4.571, 6.336, 13.871], [9.3, 5.442, 10.047], [5.682, 2.433, 9.776], [6.611, 7.602, 12.002], [3.544, 8.685, 23.462], [3.666, 3.902, 18.056], [0.126, -0.113, 19.802], [5.29, 5.162, 17.761], [1.795, 2.285, 23.031], [1.795, 7.534, 23.029], [10.367, 3.941, 17.42], [7.046, 6.244, 23.398], [3.41, 2.418, 19.46], [3.544, 4.87, 21.931], [5.295, 7.533, 23.03], [1.335, 9.262, 12.882], [8.866, -0.308, 17.919], [5.272, 2.644, 17.811], [7.027, 5.155, 19.796], [0.048, 10.12, 21.93], [10.463, 7.637, 19.52], [10.344, 5.172, 15.795], [0.042, 3.435, 23.455], [5.294, 9.0, 21.642], [1.773, 1.231, 19.44], [5.313, 1.328, 19.329], [5.389, 6.466, 19.28], [0.116, 9.007, 18.113], [7.007, 3.715, 17.752], [3.582, 7.585, 19.667], [0.046, 6.246, 23.398], [3.546, 0.995, 23.404], [1.795, 3.749, 21.64], [6.889, 9.272, 18.009], [3.597, 8.998, 18.286], [8.797, 9.004, 21.638], [1.797, 1.022, 21.45], [8.798, 6.275, 21.444], [8.795, 2.283, 23.024], [0.046, 8.687, 23.455], [8.854, 1.284, 19.208], [7.042, 3.433, 23.451], [5.292, 1.021, 21.444], [7.046, 0.994, 23.395], [8.826, 6.289, 19.361], [1.778, 6.381, 19.301], [5.295, 6.272, 21.446], [7.543, 1.754, 13.296], [5.293, 2.284, 23.025], [8.794, 3.752, 21.636], [8.8, 1.024, 21.442], [0.044, 4.869, 21.929], [1.797, 6.271, 21.446], [7.045, 10.117, 21.929], [2.852, 2.628, 16.682], [3.545, 3.436, 23.457], [1.696, 0.1, 17.654], [7.044, 4.869, 21.929], [3.545, 10.118, 21.935], [0.044, 5.12, 19.758], [7.009, -0.092, 19.751], [2.974, 6.55, 13.631], [3.58, 5.124, 19.763], [3.463, -0.159, 19.802], [1.798, 8.998, 21.638], [8.796, 7.536, 23.026], [5.183, -0.068, 17.879], [3.545, 6.244, 23.401], [0.045, 0.994, 23.401], [5.292, 3.75, 21.635], [1.897, 7.963, 17.845], [7.045, 8.685, 23.455], [7.107, 2.386, 19.444], [0.248, 2.403, 19.004], [8.67, 5.061, 17.788], [5.244, 7.944, 17.827], [0.921, 4.144, 13.466], [0.256, 2.413, 16.028], [1.79, 4.891, 17.872], [6.13, 3.428, 14.049], [3.378, 5.454, 11.305], [0.446, 7.404, 14.577], [4.893, 2.22, 13.349], [1.436, 7.444, 12.997], [7.105, 4.09, 12.589], [5.996, 0.242, 12.59], [1.708, 1.41, 16.197], [7.177, 9.3, 16.015], [8.707, 2.533, 17.572], [7.322, 7.634, 19.114], [8.533, 1.616, 15.359], [6.886, 3.383, 15.719], [6.955, 7.975, 14.893], [5.331, 6.688, 12.432]]}, "run_times": ["melt and quench of 2 cells with the learned potential PET-MAD, 64 runs (162 atoms): 1,758 to 5,861 s each on 4 vCPUs (AMD EPYC, Intel Xeon).", "r²SCAN relaxation, 127 runs (162 atoms): 90 to 885 s each on 16 vCPUs (AMD EPYC, Intel Xeon).", "HSE06 single point, 4 runs (162 atoms): 445 to 780 s each on 16 vCPUs (AMD EPYC, Intel Xeon)."]}